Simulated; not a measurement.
{"formula": "Cs6Au3BrCl2", "space_group": "C2/m", "property": "orbital make-up of the electronic states", "method": {"name": "r²SCAN+rVV10, with Löwdin's projections of the states", "program": "our DFT code", "known_error": "In our tests on 61 crystals, our DFT code and VASP agreed within 0.05 eV on a centre and 1 point on a share nine times in ten, but another choice of orbitals often changes a share by 10 to 60% of itself, and typically moves a centre by 0.1 eV, or by 0.3 for an early metal's d and 0.7 for a metal's p."}, "notes": ["Our DFT code projects the states on free atoms' orbitals, made orthogonal by Löwdin's method, and our own script averages over energy, so counts and shares are approximate.", "A shell's centre is the mean energy of the middle 80% of its filled states, over all its element's atoms, and its marks are the means around their 10% and 90% points. Its count includes its share of the bonds, so a formally empty shell has one too.", "Energies are from the valence-band top, and states are counted down to −12 eV, or −17 for Cs 5p, Br 4p and Cl 3p. A shell may have gaps between its marks, so its centre is a mean and needn't be a level. Weight in a distant band can pull a mark far out, and the centre too.", "The shares of the highest filled and the lowest empty state are means over any states that are degenerate with them. Those within 0.3 eV can differ, since a flatter band nearby can outweigh that state.", "The empty d shell of Cs isn't projected on, so the other atoms' shares take in part of that weight.", "These states are calculated without spin–orbit coupling, which would split Au 5d, Br 4p and Cs 5p.", "The remaining notes are on the crystal's structure and ground state.", "In our tests on compounds of Rh, Ir, Pd, Pt or Au with oxygen or a halogen, the gap in r²SCAN+rVV10 was typically 30 to 50% narrower than HSE06's, which may itself be too wide."], "caution": "Some of these results are doubtful; see the notes after them.", "structure": {"cell": {"a": 21.922, "b": 4.981, "c": 10.079, "beta": 104.25}, "sites": [["Cs", "4i", 0.1681, 0, 0.592], ["Cs", "4i", 0.169, 0, 0.0761], ["Cs", "4i", 0.4957, 0, 0.2462], ["Au", "2a", 0, 0, 0], ["Au", "4i", 0.3357, 0, 0.669], ["Br", "2c", 0, 0, 0.5], ["Cl", "4i", 0.332, 0, 0.1657]], "relaxed_in": "r²SCAN+rVV10", "starting_structure": "a calculated one from the Alexandria database"}, "values": {"filled_shells": {"Cs 5p": {"electrons_per_atom": 6.0, "centre_eV": -7.38, "lower_mark_eV": -7.6, "upper_mark_eV": -7.3}, "Au 5d": {"electrons_per_atom": 10.0, "centre_eV": -1.13, "lower_mark_eV": -1.2, "upper_mark_eV": -1.1}, "Br 4p": {"electrons_per_atom": 5.8, "centre_eV": -1.48, "lower_mark_eV": -1.6, "upper_mark_eV": -1.3}, "Cl 3p": {"electrons_per_atom": 5.8, "centre_eV": -1.81, "lower_mark_eV": -1.9, "upper_mark_eV": -1.7}}, "shares_within_0.3_eV_of_the_valence_band_top_percent": {"Br 4p": 1, "Cl 3p": 1, "Au 5d": 1, "the rest": 97}, "shares_within_0.3_eV_of_the_conduction_band_bottom_percent": {"Cl 3p": 1, "the rest": 99}, "shares_of_the_highest_filled_state_percent": {"Br 4p": 1, "Cl 3p": 1, "the rest": 97}, "shares_of_the_lowest_empty_state_percent": {"the rest": 100}}, "ground_state": {"method": "r²SCAN+rVV10", "program": "our DFT code", "energy_above_hull_meV_per_atom": 78, "magnetic_order": "none"}, "notes_on_the_results": {"notes": ["The highest energy at which Cs 5p holds most of the states is −7.20 eV, and the next band begins 5.20 eV above that.", "The rest of the states lies in shells that aren't named, such as most elements' outer s, or in no orbital, as between the atoms. At the valence-band top and conduction-band bottom it is so large that the named shells are a poor description. Most metals' empty p shells aren't projected on, so their neighbours' counts and shares take in part of that weight."]}, "run_times": {"this_property": ["Our DFT code, r²SCAN+rVV10 single point with density of states (12 atoms, 75 k-points, 864-point k-mesh for the density of states): 86 s on 16 vCPUs (Intel Xeon)."]}}